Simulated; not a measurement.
{"formula": "SrCu3", "space_group": "P6_3/mmc", "property": "orbital make-up of the electronic states", "method": {"name": "r²SCAN, with Löwdin's projections of the states", "program": "our DFT code", "known_error": "In our tests on 61 crystals, our DFT code and VASP agreed within 0.05 eV on a centre and 1 point on a share nine times in ten, but another choice of orbitals often changes a share by 10 to 60% of itself, and typically moves a centre by 0.1 eV, or by 0.3 for an early metal's d and 0.7 for a metal's p."}, "notes": ["Our DFT code projects the states on free atoms' orbitals, made orthogonal by Löwdin's method, and our own script averages over energy, so counts and shares are approximate.", "A shell's centre is the mean energy of the middle 80% of its filled states, over all its element's atoms, and its marks are the means around their 10% and 90% points. Its count includes its share of the bonds, so a formally empty shell has one too.", "Energies are from the Fermi level, and states are counted down to −12 eV. A shell may have gaps between its marks, so its centre is a mean and needn't be a level. Weight in a distant band can pull a mark far out, and the centre too.", "Densities of states are of both spins, and are converged to about 5%, except beside narrow peaks and in dips. Those at the Fermi level are averaged over about 0.1 eV, so beside a steep edge they take in its tail.", "The empty d shell of Sr is projected on for the shares, and not for the counts.", "The d shell of Sr is wide enough to take in part of the neighbours' states, so its weight at the Fermi level can be too high."], "caution": "Some of these results are doubtful; see the notes after them.", "structure": {"cell": {"a": 4.174, "c": 10.461}, "sites": [["Sr", "2c", "1/3", "2/3", 0.25], ["Cu", "2a", 0, 0, 0], ["Cu", "4f", "1/3", "2/3", 0.535]], "relaxed_in": "r²SCAN", "starting_structure": "a calculated one from the Alexandria database"}, "values": {"filled_shells": {"Cu 3d": {"electrons_per_atom": 9.8, "centre_eV": -2.97, "lower_mark_eV": -4.1, "upper_mark_eV": -2.0}}, "states_at_the_fermi_level_per_eV_per_atom": 0.38, "mean_states_per_eV_per_atom_in_ranges_from_the_fermi_level": {"−1.5 to 0 eV": 0.39, "−0.3 to 0 eV": 0.39, "0 to 0.3 eV": 0.33, "0 to 1.5 eV": 0.54}, "shares_at_the_fermi_level_percent": {"Sr 4d": 32, "Cu 3d": 18, "the rest": 49}, "states_at_the_fermi_level_per_eV_per_atom_of_its_element": {"Sr 4d": 0.49, "Cu 3d": 0.093}}, "ground_state": {"method": "r²SCAN", "program": "our DFT code", "energy_above_hull_meV_per_atom": 0, "magnetic_order": "none"}, "notes_on_the_results": {"notes": ["Within 1.5 eV of the Fermi level the density of states, per eV and atom and averaged over about 0.1 eV, is highest (0.85) at +1.25 eV. Within 1.5 eV of the Fermi level it is lowest (0.32) at +0.15 eV.", "The rest of the states lies in shells that aren't named, such as most elements' outer s, or in no orbital, as between the atoms. At the Fermi level it is so large that the named shells are a poor description. Most metals' empty p shells aren't projected on, so their neighbours' counts and shares take in part of that weight."]}, "run_times": {"this_property": ["Our DFT code, r²SCAN single point with density of states, 2 runs (8 atoms, 400 k-points, 2,268-point k-mesh for the density of states): 34 to 36 s each on 4 vCPUs (AMD EPYC).", "Of these, the runs added for the analysis of the shells (methods run: r²SCAN) used 2.3 vCPU-minutes.", "Of these, the runs added for the analysis of the Fermi level (methods run: r²SCAN) used 2.4 vCPU-minutes.", "A calculation may also rest on runs that weren't added for it."]}}